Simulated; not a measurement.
{"formula": "NaInGe2O6", "space_group": "C2/c", "property": "lattice thermal conductivity", "of": {"temperature_K": 300}, "method": {"name": "the phonons' Boltzmann equation with three-phonon, four-phonon and isotope scattering, and wave-like tunnelling between branches, on forces from r²SCAN", "program": "The DFT code, phono3py 4.13 and FourPhonon 1.3, with our own scripts for the force constants", "known_error": "In our test of r²SCAN near 300 K on 44 crystals that are bonded in three dimensions, it lay typically 13% above single crystals' measured values and 50% above polycrystals', and one in ten was off by a factor of 2."}, "notes": ["The conductivity is a mean over directions, for the perfect lattice as it is at 0 K, whether or not that survives to this temperature.", "The force constants were fitted to the forces in 70 randomly displaced supercells, with Born charges found by perturbation theory with r²SCAN.", "The strongest bonds set the cubic forces' share, which says little of a loosely held atom.", "The carriers' medians are weighted by the heat that each mode carries, and that of the free path needn't be the product of the other two. These medians follow whichever modes still carry the heat, so more scattering can raise them.", "Branches are counted from the lowest at each wavevector.", "The phonons' mesh has 350 wavevectors, and a listed mode's share of the heat is that of all its equivalent wavevectors together. The modes nearest Γ also stand for the longer waves that the mesh misses, so their shares, and those of the lowest frequencies, depend on the mesh. The four-phonon rates are sampled at random, so the lifetime and share of a mode that is scattered mostly that way can be far off.", "Tunnelling between branches is in the conductivity, and is left out of the shares of the heat and of the medians.", "An element's sites are numbered in the order in which the structure lists them.", "Wavevectors q are in the reciprocal axes of the conventional cell.", "The remaining notes are on the crystal's structure and ground state.", "The gap in r²SCAN is typically 20 to 30% too narrow, by our tests."], "values": {"conductivity_W_per_m_K": 3.4, "conductivity_by_axis_W_per_m_K": {"a": 2.9, "b": 2.8, "c": 4.7}, "principal_conductivities_W_per_m_K": [2.8, 2.8, 4.7], "isotopically_pure_conductivity_W_per_m_K": 3.4, "conductivity_in_100_nm_grains_W_per_m_K": 2.6, "conductivity_by_axis_within_one_100_nm_grain_W_per_m_K": {"a": 2.1, "b": 2.1, "c": 3.8}, "frequency_below_which_heat_is_carried_in_100_nm_grains_cm-1": {"50%": 66, "90%": 221}, "percent_of_heat_by_the_lowest_three_branches_in_100_nm_grains": 64, "lattice_thermal_diffusivity_mm2_per_s": 1.4, "isochoric_heat_capacity_MJ_per_m3_K": 2.48, "heat_carriers": {"median_free_path_nm": 22, "median_speed_km_per_s": 2.9, "median_lifetime_ps": 7.2, "percent_of_heat_capacity_that_carries_half_the_heat": 0.71}, "frequency_below_which_heat_is_carried_cm-1": {"50%": 54, "90%": 183}, "percent_of_heat_by_frequency_cm-1": {"0 to 50": 43, "50 to 100": 33, "100 to 150": 10, "150 to 200": 5, "200 to 250": 3, "250 to 300": 1, "over 300": 4}, "percent_of_heat_by_branch": {"1": 23, "2": 30, "3": 20, "4": 2, "5": 2, "6": 1, "7 to 60": 22}, "modes_that_carry_the_most_heat": [{"branch": 3, "at": "q = (1/5, 0, 0)", "equivalent_wavevectors": 2, "frequency_cm-1": 39, "speed_km_per_s": 5.5, "lifetime_ps": 22, "percent_of_heat": 3.3}, {"branch": 2, "at": "q = (0, 1/5, 0)", "equivalent_wavevectors": 2, "frequency_cm-1": 25, "speed_km_per_s": 3.4, "lifetime_ps": 44, "percent_of_heat": 2.9}, {"branch": 2, "at": "q = (1/5, 0, −1/7)", "equivalent_wavevectors": 2, "frequency_cm-1": 32, "speed_km_per_s": 3.3, "lifetime_ps": 39, "percent_of_heat": 2.8}, {"branch": 3, "at": "q = (0, 0, 1/7)", "equivalent_wavevectors": 2, "frequency_cm-1": 54, "speed_km_per_s": 5.6, "lifetime_ps": 12, "percent_of_heat": 2.5}, {"branch": 1, "at": "q = (1/5, 0, 0)", "equivalent_wavevectors": 2, "frequency_cm-1": 19, "speed_km_per_s": 3.4, "lifetime_ps": 41, "percent_of_heat": 2.4}, {"branch": 3, "at": "q = (0, 1/5, 0)", "equivalent_wavevectors": 2, "frequency_cm-1": 35, "speed_km_per_s": 4.8, "lifetime_ps": 16, "percent_of_heat": 2.1}, {"branch": 1, "at": "q = (1/5, 1/5, 0)", "equivalent_wavevectors": 4, "frequency_cm-1": 27, "speed_km_per_s": 2.6, "lifetime_ps": 31, "percent_of_heat": 2.0}, {"branch": 2, "at": "q = (1/5, 0, 0)", "equivalent_wavevectors": 2, "frequency_cm-1": 22, "speed_km_per_s": 3.2, "lifetime_ps": 40, "percent_of_heat": 2.0}], "heat_capacity_weighted_anharmonic_linewidth_percent_of_frequency": 3.2, "cubic_forces_at_classical_thermal_displacements_percent_of_harmonic": 16, "four_phonon_percent_of_heat_carrying_phonons_scattering": 17, "tunnelling_percent_of_conductivity": 14}, "structure": {"cell": {"a": 10.258, "b": 9.156, "c": 5.605, "beta": 107.2}, "sites": [["Na", "4e", 0, 0.1956, 0.25], ["In", "4e", 0, 0.6006, 0.25], ["Ge", "8f", 0.2089, 0.091, 0.7539], ["O", "8f", 0.1124, 0.4169, 0.1435], ["O", "8f", 0.1403, 0.0206, 0.9856], ["O", "8f", 0.1426, 0.2613, 0.6645]], "relaxed_in": "r²SCAN", "starting_structure": "a measured one from the Crystallography Open Database"}, "ground_state": {"method": "r²SCAN", "program": "dft", "energy_above_hull_meV_per_atom": 0, "magnetic_order": "none"}, "notes_on_the_results": {"notes": ["The direction of the lowest principal value lies 4° from the normal to b and c.", "The conductivity would be 19% higher without four-phonon scattering, and unchanged in the relaxation-time approximation.", "Our own correction for the longest sound waves, which phono3py's mesh samples poorly, gives 14% of the conductivity.", "The grains' walls are taken to scatter every phonon. The conductivity in grains includes 0.48 W/(m K) of tunnelling, which was calculated again with the walls' scattering added to the modes' widths. The values by axis within one grain include tunnelling.", "Tunnelling isn't calculated again for the mean values without four-phonon scattering and with one isotope of each element, but is held at 0.48 W/(m K).", "By the fitted force constants, the lowest optical mode at Γ is 84 cm⁻¹, with 51% of its kinetic energy on O (45% on O2) and 49% on Ge; and the lowest mode of the waves that double the cell, at the zone-boundary point q = (1, 0, 0), is 41 cm⁻¹, with 45% of its kinetic energy on O (34% on O2), 26% on Ge, 18% on In and 10% on Na. A mode can be low because its atoms are heavy, so these shares needn't show which atom is held most loosely.", "A separate calculation of its harmonic spectrum, by frozen waves, found no imaginary mode at its own wavevectors."]}, "run_times": {"this_property": ["Drawing of randomly displaced supercells: 3 s on 4 vCPUs (AMD EPYC).", "r²SCAN single point, 70 runs: from 6 s (60 atoms, 6 k-points) to 25 s (100 atoms, 2×2×2 k-mesh) on 16 vCPUs, summing to 14 min.", "r²SCAN single point, 4 runs (60 atoms, 4 k-points): 17 to 19 s each on 4 vCPUs (AMD EPYC), summing to 72 s.", "r²SCAN DFPT permittivity and Born charges with their ground state (20 atoms, 36 k-points, further k-points of its own for the field's response): 23 s on 16 vCPUs (AMD EPYC).", "phono3py and FourPhonon, phonon Boltzmann transport with three-phonon scattering and randomly sampled four-phonon processes, after a fit of force constants to given forces (20 atoms, 350 three-phonon q-points): 5.1 min on 16 vCPUs (Intel Xeon).", "Together these used 5.3 vCPU-hours."]}}